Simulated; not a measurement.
{"formula": "C8H6CrO3", "space_group": "P2_1/c", "property": "band gap", "method": {"name": "HSE06, without phonons or spin–orbit coupling, but for the values that name the coupling", "program": "dft", "known_error": "In our tests on crystals of molecules or rare-gas atoms, HSE06's gap was 2 to 4.6 eV narrower than our G₀W₀'s and 3.8 narrower than one measured band gap, though 0.3 above one edge of absorption."}, "notes": ["Coordinates of k are in the reciprocal axes of the conventional cell."], "structure": {"cell": {"a": 10.647, "b": 6.978, "c": 11.896, "beta": 121.21}, "sites": [["Cr", "4e", 0.229, 0.0114, 0.199], ["H", "4e", 0.0678, 0.0287, 0.0754], ["H", "4e", 0.1606, 0.6055, 0.1819], ["H", "4e", 0.1803, 0.7434, 0.4842], ["H", "4e", 0.3898, 0.7341, 0.4097], ["H", "4e", 0.4203, 0.5176, 0.5897], ["H", "4e", 0.45, 0.0325, 0.6484], ["C", "4e", 0.0813, 0.5182, 0.7321], ["C", "4e", 0.1824, 0.2135, 0.0873], ["C", "4e", 0.2456, 0.7008, 0.1922], ["C", "4e", 0.2564, 0.7193, 0.5877], ["C", "4e", 0.2982, 0.1957, 0.3261], ["C", "4e", 0.3664, 0.7306, 0.8125], ["C", "4e", 0.3834, 0.6011, 0.6433], ["C", "4e", 0.4513, 0.608, 0.7819], ["O", "4e", 0.0163, 0.0435, 0.7528], ["O", "4e", 0.1465, 0.1633, 0.5118], ["O", "4e", 0.3419, 0.1849, 0.9048]], "relaxed_in": "r²SCAN+rVV10", "starting_structure": "a measured one from the Crystallography Open Database"}, "values": {"band_gap_eV": 4.82, "gap_type": "direct", "valence_top_at": "zone-boundary point k = (0.5, 0, 0)", "conduction_bottom_at": "zone-boundary point k = (0.5, 0, 0)", "least_direct_gap_eV": 4.82, "band_gap_with_spin_orbit_eV": 4.82}, "ground_state": {"method": "r²SCAN+rVV10", "program": "dft", "energy_above_hull_meV_per_atom": 389, "band_gap_eV": 3.64, "magnetic_order": "none"}, "notes_on_the_results": {"notes": ["The valence bands are as high at a point near k = (0.15, 0, 0.4), to within 0.01 eV.", "Spin–orbit coupling doesn't change the gap in r²SCAN on this structure, and so is taken not to change HSE06's.", "The remaining notes are on the crystal's structure and ground state.", "Its volume ends 8% smaller than in the measured structure from which it began. The calculation leaves out thermal and zero-point expansion."]}, "run_times": {"this_property": ["HSE06 single point with band energies (72 atoms, 9 k-points, bands at 8 k-points): 74 s on 16 vCPUs (Intel Xeon).", "r²SCAN single point, 2 runs (72 atoms): 13 s (18 k-points) and 25 s (60 k-points) on 16 vCPUs (Intel Xeon).", "r²SCAN single point with band energies, 3 runs (72 atoms, 18 k-points): from 23 s (bands at 22 k-points) to 31 s (bands at 60 k-points) on 16 vCPUs (Intel Xeon), summing to 82 s.", "r²SCAN+SOC single point with band energies (72 atoms, 18 k-points, with a search for the band edges over many further k-points): 66 s on 16 vCPUs (Intel Xeon).", "Together these used 69 vCPU-minutes.", "Of these, the runs added for a study of the band edges with spin–orbit coupling (methods run: r²SCAN, r²SCAN+SOC) used 50 vCPU-minutes.", "A calculation may also rest on runs that weren't added for it."]}}